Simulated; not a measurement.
{"material": "amorphous SiO₂/largely crystalline HfO₂ with an oxide layer of Bi, at 10.9×10¹⁴ cations/cm²", "family": "thinner and thicker dipole layers between amorphous silica and largely crystalline hafnia", "design": {"dopant": "Bi", "codopant": null, "share": 50, "cations": 12}, "added_cations_1e14_per_cm2": {"Bi": 10.88}, "method": "Learned potentials made this structure. NEP89 quenched the two films, and PET-MAD relaxed them, and then, with every mass set to 25 u, melted the middle of the stack at 5000 K, held it at 3200 K for 4.5 ps, cooled it to 1400 K in 9 ps and then to 100 K, and relaxed it. r²SCAN at 500 eV (PAW, Γ point, dipole correction) then relaxed it for up to 12 steps, towards 0.12 eV/Å. Atoms tagged 0 stayed where the potentials put them, and those tagged 2 moved as one body. The undoped stacks' and crystalline oxides' values were calculated beforehand in the DFT code, with the same PAW files. A threshold shift is the vacuum step of a blank, which is the same stack with a layer of HfO₂, less this stack's. The blank's layer has as many cations as this one. What HSE06 adds to the blank is taken from a blank with eight. No cell was tested for whether bonds still join the silica to the hafnia.", "check_against_measurements": "At this dose the method failed its check. With La, Al and Y, mean shifts from the blank were 0.37 V off, where predicting no shift gives 0.29, though the three came out in the measured order. From the stack with no layer, which wasn't the check's zero, they were 0.20 V off. The measured values were interpolated or scaled from other doses, and the other elements and quantities are unchecked at this one. No measured shift was compared for Bi.", "limits": "There is no silicon channel, gate metal or fixed charge, and the layer was put at the interface by hand. The potentials have no explicit long-range electrostatics. PET-MAD's energies favour large dipoles more than r²SCAN's do, so it probably exaggerates differences between layers. The slab's free faces can set its gap. The melt's height is fixed by an assumed volume for each oxide, which the added thickness mostly repeats.", "note": "This is one small glass. Its step scatters from glass to glass by 0.6 to 1.2 V, depending on the layer, so only the mean of many is a prediction. A state's shares are as the DFT code divides it among the atoms, and another division would give other shares.", "zero_of_the_shifts": "The blank only adds HfO₂ to HfO₂, which should shift nothing, yet its vacuum step lies 0.41 ± 0.05 V from that of the stack with no layer, for an unknown cause. So the zero of these shifts is unsure by about that much, and those from the blank were mostly more negative than the measured ones.", "threshold_shift_of_all_cells_V": {"mean": -0.987, "standard_error": 0.062, "cells": 127, "mean_from_the_stack_with_no_layer": -0.577}, "r2SCAN": {"vacuum_step_hafnia_less_silica_eV": -0.403, "slab_gap_eV": 3.074, "highest_filled_state_shares": {"O": 0.92, "Si": 0.0, "Hf": 0.05, "Bi": 0.03}, "lowest_empty_state_shares": {"O": 0.44, "Si": 0.02, "Hf": 0.02, "Bi": 0.52}, "threshold_shift_V": -0.996, "largest_force_left_eV_per_angstrom": 0.114, "dopants": {"Bi": {"effective_coordination_number": 3.83, "oxygen_bond_angstrom": 2.218, "share_of_its_oxygens_on_Si": 0.28, "share_of_its_oxygens_on_Hf": 0.45}}, "Si_O_Si_bridges": 44, "oxygens_on_one_Si": 8, "O_O_bonds": 0}, "structure_from_the_learned_potentials": {"cell_angstrom": [10.5, 10.5, 31.0], "elements": "O Si O O O Si Si Si Si O O Si O O Si O O Si O O O Si O O O O O Si Si Si O O O O O Si O Si O Si O O O Si Si O O O Si Si O O Si O Si O O O O O O Si O O Si O O O O O O Si Hf O O Hf O Hf O Hf O O Hf O Hf O O O O O Hf Hf Hf O O Hf O O O Hf O Hf O Hf O O O O Hf Hf Hf Hf O Hf O O O Hf O O O O O Hf O Hf O O O O Hf O O O O Hf O O O O O Hf O O O O O O O O O O Bi Bi Bi O O Bi O O Bi O Bi O O Bi O Bi O O Bi Bi Bi Bi", "tags": "000101101000011110101101111000110100010111000001100111101000011001010111222211211122221111112221221122221111221112222112212122111112211121222211111111111111111111111111111111", "positions_angstrom": [[9.705, 2.914, 5.167], [5.353, 4.503, 6.577], [2.316, 9.972, 5.691], [4.832, 2.231, 12.254], [0.91, 6.389, 7.507], [9.439, 6.477, 11.852], [6.648, 9.535, 10.755], [0.956, 6.766, 5.908], [1.479, 7.308, 13.471], [6.154, 0.969, 7.773], [7.594, 1.298, 5.605], [10.492, 2.656, 8.317], [0.578, 3.699, 7.221], [6.521, 6.198, 9.921], [4.746, 2.929, 10.757], [2.43, 6.096, 12.926], [1.742, 9.981, 10.244], [9.18, 1.547, 5.943], [5.359, 10.169, 10.037], [6.654, 5.392, 6.198], [1.363, 3.14, 11.482], [1.367, 9.8, 11.81], [1.204, 1.643, 8.695], [2.051, 7.16, 10.071], [7.998, 6.522, 12.598], [3.95, 4.336, 11.025], [10.446, 7.222, 12.879], [7.882, 5.614, 7.204], [3.874, 9.891, 6.228], [2.011, 6.292, 8.693], [10.201, 5.086, 11.543], [6.263, 3.485, 10.38], [5.508, 2.968, 6.06], [1.451, 7.466, 15.05], [10.183, 0.298, 5.594], [0.75, 9.684, 6.157], [4.953, 0.424, 5.525], [7.761, 7.223, 9.463], [9.308, 1.839, 7.542], [0.778, 2.098, 12.564], [9.792, 0.304, 9.703], [0.911, 2.541, 14.083], [0.666, 5.363, 5.085], [6.073, 1.426, 6.207], [3.725, 6.947, 6.39], [9.153, 5.271, 6.359], [5.13, 4.514, 8.198], [1.652, 4.833, 9.44], [0.602, 4.21, 10.522], [10.303, 4.247, 5.9], [4.221, 5.457, 5.933], [9.995, 3.4, 9.641], [0.806, 0.124, 9.085], [7.721, 0.138, 11.352], [6.347, 4.669, 9.3], [3.804, 10.355, 7.792], [9.742, 1.667, 12.099], [2.442, 7.147, 5.454], [4.506, 8.368, 6.153], [0.769, 9.697, 7.79], [0.193, 8.203, 5.691], [6.721, 7.458, 13.146], [7.397, 8.769, 9.58], [7.91, 7.113, 7.854], [4.909, 0.551, 8.742], [2.105, 8.64, 12.64], [7.689, 4.542, 8.425], [4.329, 1.894, 9.552], [3.37, 6.848, 7.987], [1.713, 0.731, 12.507], [9.112, 7.024, 10.336], [9.326, 0.347, 11.235], [0.876, 6.527, 25.477], [0.868, 2.525, 23.908], [0.876, 5.05, 24.093], [4.374, 1.273, 25.489], [2.548, 8.927, 22.272], [2.467, 10.187, 20.586], [2.626, 5.376, 25.909], [0.984, 2.495, 21.717], [2.64, 0.641, 18.865], [7.209, 8.388, 14.366], [6.123, 3.936, 24.383], [6.126, 0.125, 25.915], [0.872, 1.27, 25.488], [7.872, 10.303, 24.094], [2.831, 1.295, 21.745], [2.654, 4.619, 18.034], [9.31, 8.194, 16.174], [1.628, 2.366, 16.891], [7.724, 2.576, 21.649], [4.373, 2.65, 21.853], [7.874, 6.526, 25.479], [4.371, 7.774, 23.901], [0.874, 10.305, 24.087], [2.762, 5.152, 20.332], [2.623, 2.567, 25.863], [7.869, 2.526, 23.903], [4.109, 3.512, 20.062], [9.599, 9.871, 20.352], [6.126, 7.816, 25.857], [7.873, 1.274, 25.487], [4.375, 10.301, 24.1], [2.624, 3.934, 24.387], [1.413, 3.316, 19.953], [4.357, 9.259, 20.38], [0.464, 0.768, 20.857], [0.282, 0.199, 15.785], [6.124, 9.188, 24.385], [9.623, 9.191, 24.373], [2.886, 2.587, 18.544], [6.158, 1.32, 16.971], [9.468, 6.413, 21.457], [4.375, 6.521, 25.484], [2.618, 7.819, 25.854], [9.616, 2.57, 25.865], [7.87, 7.776, 23.894], [0.883, 7.469, 21.727], [2.665, 6.44, 21.976], [9.625, 5.381, 25.907], [4.373, 5.05, 24.094], [7.677, 8.67, 20.183], [9.624, 7.821, 25.844], [4.423, 7.55, 21.66], [4.371, 2.522, 23.904], [2.623, 9.187, 24.379], [2.605, 3.833, 22.233], [7.631, 5.773, 17.747], [4.721, 2.416, 17.744], [6.171, 9.027, 22.262], [7.798, 7.471, 21.873], [9.625, 0.126, 25.905], [6.124, 5.374, 25.907], [9.629, 8.886, 22.209], [7.564, 3.61, 19.98], [6.217, 10.152, 20.463], [2.619, 0.124, 25.908], [6.156, 6.478, 21.768], [7.874, 5.053, 24.092], [0.876, 7.775, 23.89], [6.121, 2.567, 25.858], [9.622, 3.938, 24.388], [9.857, 3.64, 16.289], [1.103, 6.212, 20.03], [3.436, 3.194, 15.046], [7.215, 3.097, 17.169], [9.619, 3.287, 22.113], [6.466, 3.266, 14.358], [0.248, 5.951, 17.268], [9.545, 7.553, 18.829], [6.234, 8.535, 11.935], [5.456, 6.504, 13.354], [8.076, 4.626, 15.913], [4.598, 4.172, 13.645], [0.673, 8.001, 17.211], [5.785, 1.391, 21.266], [0.966, 8.84, 20.204], [9.76, 5.463, 19.296], [4.238, 6.396, 19.972], [6.325, 0.035, 18.454], [2.354, 1.313, 15.161], [10.224, 9.656, 11.924], [3.736, 6.574, 11.327], [9.272, 10.031, 18.354], [5.213, 0.744, 15.297], [7.823, 8.297, 17.863], [7.998, 0.682, 15.858], [1.501, 4.557, 16.189], [6.108, 3.672, 22.331], [8.163, 0.712, 20.929], [6.084, 4.374, 18.728], [6.398, 1.297, 13.686], [9.058, 9.617, 14.663], [9.792, 1.448, 17.167]]}, "structure_after_r2SCAN": {"cell_angstrom": [10.5, 10.5, 31.0], "elements": "O Si O O O Si Si Si Si O O Si O O Si O O Si O O O Si O O O O O Si Si Si O O O O O Si O Si O Si O O O Si Si O O O Si Si O O Si O Si O O O O O O Si O O Si O O O O O O Si Hf O O Hf O Hf O Hf O O Hf O Hf O O O O O Hf Hf Hf O O Hf O O O Hf O Hf O Hf O O O O Hf Hf Hf Hf O Hf O O O Hf O O O O O Hf O Hf O O O O Hf O O O O Hf O O O O O Hf O O O O O O O O O O Bi Bi Bi O O Bi O O Bi O Bi O O Bi O Bi O O Bi Bi Bi Bi", "tags": "000101101000011110101101111000110100010111000001100111101000011001010111222211211122221111112221221122221111221112222112212122111112211121222211111111111111111111111111111111", "positions_angstrom": [[9.705, 2.914, 5.167], [5.353, 4.503, 6.577], [2.316, 9.972, 5.691], [4.726, 2.26, 12.227], [0.91, 6.389, 7.507], [9.351, 6.489, 11.848], [6.594, 9.534, 10.737], [0.956, 6.766, 5.908], [1.381, 7.31, 13.491], [6.154, 0.969, 7.773], [7.594, 1.298, 5.605], [10.492, 2.656, 8.317], [0.578, 3.699, 7.221], [6.489, 6.204, 9.9], [4.702, 2.954, 10.734], [2.346, 6.121, 12.923], [1.696, 9.972, 10.26], [9.18, 1.547, 5.943], [5.296, 10.179, 10.054], [6.654, 5.392, 6.198], [1.294, 3.186, 11.524], [1.29, 9.812, 11.823], [1.204, 1.643, 8.695], [2.019, 7.169, 10.051], [7.914, 6.501, 12.601], [3.908, 4.369, 10.966], [10.359, 7.234, 12.864], [7.882, 5.614, 7.204], [3.874, 9.891, 6.228], [2.011, 6.292, 8.693], [10.101, 5.101, 11.508], [6.236, 3.493, 10.383], [5.508, 2.968, 6.06], [1.283, 7.422, 15.071], [10.183, 0.298, 5.594], [0.75, 9.684, 6.157], [4.953, 0.424, 5.525], [7.707, 7.25, 9.45], [9.308, 1.839, 7.542], [0.67, 2.108, 12.552], [9.757, 0.295, 9.674], [0.709, 2.478, 14.092], [0.666, 5.363, 5.085], [6.073, 1.426, 6.207], [3.725, 6.947, 6.39], [9.153, 5.271, 6.359], [5.13, 4.514, 8.198], [1.61, 4.84, 9.442], [0.552, 4.233, 10.524], [10.303, 4.247, 5.9], [4.221, 5.457, 5.933], [9.972, 3.397, 9.629], [0.784, 0.122, 9.091], [7.664, 0.13, 11.327], [6.341, 4.668, 9.302], [3.804, 10.355, 7.792], [9.66, 1.693, 12.023], [2.442, 7.147, 5.454], [4.506, 8.368, 6.153], [0.769, 9.697, 7.79], [0.193, 8.203, 5.691], [6.602, 7.406, 13.106], [7.298, 8.788, 9.522], [7.91, 7.113, 7.854], [4.909, 0.551, 8.742], [1.998, 8.673, 12.703], [7.689, 4.542, 8.425], [4.326, 1.912, 9.514], [3.37, 6.848, 7.987], [1.632, 0.76, 12.486], [9.036, 7.095, 10.358], [9.262, 0.353, 11.199], [0.418, 6.366, 25.433], [0.41, 2.364, 23.865], [0.418, 4.889, 24.05], [3.916, 1.112, 25.446], [2.084, 8.788, 22.217], [2.023, 10.071, 20.544], [2.168, 5.215, 25.866], [0.538, 2.366, 21.666], [2.22, 0.537, 18.826], [6.988, 8.314, 14.371], [5.665, 3.775, 24.339], [5.668, -0.036, 25.872], [0.414, 1.109, 25.445], [7.414, 10.142, 24.051], [2.37, 1.161, 21.724], [2.266, 4.503, 17.984], [9.046, 8.102, 16.144], [1.318, 2.261, 16.838], [7.27, 2.425, 21.618], [3.927, 2.508, 21.817], [7.416, 6.365, 25.436], [3.912, 7.613, 23.858], [0.416, 10.144, 24.044], [2.324, 5.041, 20.314], [2.165, 2.406, 25.82], [7.411, 2.365, 23.86], [3.696, 3.419, 20.036], [9.159, 9.749, 20.311], [5.668, 7.655, 25.813], [7.415, 1.114, 25.444], [3.917, 10.14, 24.057], [2.166, 3.773, 24.344], [0.996, 3.194, 19.9], [3.907, 9.149, 20.346], [0.016, 0.656, 20.781], [-0.001, 0.108, 15.767], [5.666, 9.027, 24.341], [9.165, 9.03, 24.33], [2.502, 2.477, 18.536], [5.832, 1.232, 16.994], [8.995, 6.272, 21.376], [3.916, 6.36, 25.441], [2.16, 7.658, 25.811], [9.158, 2.409, 25.822], [7.412, 7.615, 23.851], [0.446, 7.352, 21.686], [2.226, 6.306, 21.952], [9.167, 5.22, 25.864], [3.915, 4.889, 24.05], [7.248, 8.522, 20.106], [9.166, 7.66, 25.801], [3.973, 7.432, 21.612], [3.912, 2.361, 23.86], [2.164, 9.026, 24.336], [2.156, 3.694, 22.187], [7.249, 5.67, 17.754], [4.37, 2.287, 17.76], [5.731, 8.883, 22.201], [7.333, 7.34, 21.822], [9.167, -0.035, 25.861], [5.666, 5.214, 25.864], [9.186, 8.74, 22.151], [7.117, 3.474, 19.951], [5.779, 10.012, 20.413], [2.161, -0.037, 25.864], [5.703, 6.34, 21.697], [7.415, 4.892, 24.048], [0.418, 7.614, 23.847], [5.663, 2.406, 25.815], [9.164, 3.777, 24.345], [9.535, 3.479, 16.218], [0.664, 6.093, 19.994], [3.218, 3.053, 15.002], [6.868, 3.004, 17.167], [9.166, 3.138, 22.054], [6.284, 3.169, 14.387], [-0.178, 5.801, 17.186], [9.172, 7.431, 18.772], [6.197, 8.504, 11.891], [5.338, 6.436, 13.216], [7.765, 4.541, 15.934], [4.412, 4.036, 13.644], [0.353, 7.826, 17.252], [5.316, 1.264, 21.156], [0.531, 8.721, 20.156], [9.306, 5.336, 19.3], [3.768, 6.308, 19.922], [5.944, -0.124, 18.402], [2.137, 1.209, 15.152], [10.149, 9.674, 11.914], [3.705, 6.57, 11.356], [8.86, 9.944, 18.308], [4.907, 0.691, 15.301], [7.474, 8.213, 17.796], [7.678, 0.623, 15.737], [1.151, 4.463, 16.14], [5.654, 3.513, 22.292], [7.702, 0.553, 20.914], [5.666, 4.27, 18.704], [6.251, 1.171, 13.804], [8.873, 9.515, 14.638], [9.543, 1.369, 17.135]]}, "run_times": ["melt and quench of 2 cells with the learned potential PET-MAD, 64 runs (174 atoms): 2,103 to 5,799 s each on 4 vCPUs (AMD EPYC, Intel Xeon).", "r²SCAN relaxation, 127 runs (174 atoms): 125 to 728 s each on 16 vCPUs (AMD EPYC, Intel Xeon).", "HSE06 single point, 4 runs (174 atoms): 515 to 901 s each on 16 vCPUs (AMD EPYC)."]}